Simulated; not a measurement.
{"material": "amorphous Si₈₅Mg₁₅ oxynitride with 50% N", "nominal_atomic_percent": {"Mg": 6.05, "N": 29.84, "O": 29.84, "Si": 34.27}, "how_its_cells_were_made": "The learned potential PET-MAD-S 1.6 cooled 6 melts of about 100 atoms (starting temperature 3900 to 4100 K) at 86 to 91 K/ps, with its pressure corrected to DFT's, to 45% of their starting temperature, and then to 300 K in a few ps. VASP, in r²SCAN+rVV10 without spin, then relaxed each glass's atoms and volume at 0 K. Springs kept the hot anions from pairing. So fast a quench leaves more disorder than a real glass has, and the composition may really crystallise or unmix.", "cell": "Number 2 of 6. One cell's values scatter about the glass's.", "atoms_in_the_cell": {"Mg": 6, "N": 30, "O": 31, "Si": 35}, "structure": {"method": "A learned potential's quench, last relaxed in r²SCAN+rVV10 by our DFT code.", "cubic_cell_side_angstrom": 10.604, "positions_angstrom": {"Mg": [[8.89, 1.95, 8.86], [0.76, 3.83, 9.1], [2.72, 9.26, 6.16], [10.6, 0.39, 5.0], [8.37, 2.6, 4.58], [5.83, 5.83, 8.39]], "N": [[6.98, 5.32, 6.82], [2.61, 3.01, 4.34], [7.79, 8.93, 2.91], [2.39, 6.01, 6.42], [4.14, 7.89, 5.59], [8.57, 9.92, 7.07], [6.64, 6.99, 4.54], [3.16, 7.21, 1.1], [2.63, 3.26, 9.34], [4.77, 1.86, 8.2], [8.33, 0.57, 4.45], [8.74, 6.22, 3.01], [9.45, 5.01, 0.6], [10.09, 0.05, 9.33], [7.08, 1.39, 9.75], [4.66, 5.13, 5.31], [7.23, 6.38, 9.74], [6.05, 7.89, 1.06], [2.38, 0.34, 8.7], [7.66, 3.7, 9.01], [8.8, 0.39, 1.31], [10.18, 2.46, 10.6], [8.76, 3.01, 6.69], [10.56, 2.42, 4.82], [6.08, 0.03, 1.43], [0.6, 9.79, 6.59], [9.61, 8.08, 8.35], [7.62, 9.34, 9.92], [10.42, 6.75, 6.48], [2.54, 8.27, 8.09]], "O": [[3.91, 1.22, 0.09], [1.88, 0.5, 3.95], [5.54, 2.65, 1.41], [5.07, 8.94, 3.33], [6.42, 9.4, 5.5], [3.76, 5.85, 8.8], [0.64, 6.7, 1.96], [0.63, 3.46, 2.33], [3.74, 0.55, 5.7], [4.39, 4.45, 2.94], [8.68, 3.42, 2.51], [5.31, 4.01, 9.27], [1.11, 6.04, 8.83], [4.08, 4.78, 0.57], [0.66, 4.95, 4.46], [3.89, 0.93, 2.72], [0.6, 4.18, 6.94], [9.14, 8.3, 5.05], [6.48, 1.02, 6.49], [9.36, 5.23, 8.5], [1.95, 8.81, 2.8], [4.28, 9.11, 10.06], [4.61, 9.88, 7.64], [7.18, 4.35, 4.28], [10.33, 10.04, 3.26], [8.99, 7.63, 0.74], [2.67, 6.49, 3.76], [1.0, 0.29, 1.22], [0.35, 1.8, 7.61], [6.63, 4.93, 1.69], [4.91, 2.36, 4.55]], "Si": [[4.82, 1.19, 1.43], [4.93, 0.72, 6.93], [7.35, 0.2, 0.26], [0.76, 0.2, 8.03], [8.26, 5.09, 9.9], [1.26, 10.24, 2.69], [8.15, 7.58, 3.95], [3.42, 9.49, 8.72], [3.77, 4.41, 9.65], [3.49, 6.43, 5.19], [5.16, 4.21, 1.61], [7.48, 7.78, 0.03], [8.83, 9.52, 8.73], [0.84, 5.54, 5.95], [1.01, 3.42, 3.93], [6.35, 5.47, 5.28], [10.29, 6.61, 8.15], [10.25, 0.75, 0.37], [9.93, 3.48, 1.33], [4.43, 7.97, 0.58], [6.23, 9.13, 2.24], [9.71, 6.46, 1.59], [3.42, 1.42, 4.24], [8.1, 4.31, 7.46], [5.51, 8.3, 4.79], [8.72, 10.37, 2.97], [7.79, 4.81, 2.81], [4.15, 3.78, 4.38], [2.15, 7.24, 2.39], [2.49, 6.64, 8.02], [9.84, 8.56, 6.57], [7.52, 10.52, 5.85], [6.17, 2.58, 9.06], [3.33, 1.72, 9.23], [10.41, 2.84, 6.43]]}}, "density": {"method": "The volume that VASP's r²SCAN+rVV10 gave after the learned potential's quench.", "known_error": "It was 4% from the measured density (root mean square) in 45 oxide glasses and dense films.", "g_per_cm3": 2.85}, "thermal_conductivity": {"method": "Calculated by the harmonic theory of Allen and Feldman, in r²SCAN+rVV10 without spin, by our plane-wave PAW DFT code. That relaxed the cell's atoms again at its volume, to 0.003 eV/Å, and found its force constants by perturbation theory, at 500 eV and Γ. They were interpolated to 4×4×4 wavevectors, with the long-ranged forces of the Born charges. A mode's diffusivity sums its couplings to the others by the heat flux, and we gave that sum's delta function a Gaussian's standard deviation of 1.6 meV, which is four spacings of the lower half of the modes. The modes have Bose–Einstein statistics, and the structure is frozen at every temperature. Anharmonicity, the long free paths of sound waves, any electrons' heat and a film's interfaces are left out.", "known_error": "It usually reads low, and it failed its check on films. For about 55 bulk oxide glasses at room temperature, it gave a median 0.8 of the measured value, and 0.65 to 1.1 for eight in ten. About a quarter of those were measured as diffusivities, which we multiplied by our own heat capacities. For 19 oxide and nitride films the median was 0.8 too, but that range was 0.5 to 1.6, and it predicted the changes between one laboratory's films no better than assuming none. In–Zn and In–Ga–Zn oxides read 0.45 to 0.75, and no oxide of Hf or Zr could be checked. Other temperatures are nearly unchecked, and the cold values can be much lower still, as Si₃N₄'s was at 100 K.", "at_300_k_w_per_m_k": 1.2, "along_x_y_and_z_at_300_k_w_per_m_k": [1.18, 1.22, 1.19], "by_temperature_w_per_m_k": {"100 K": 0.486, "150 K": 0.748, "200 K": 0.944, "250 K": 1.09, "300 K": 1.2, "400 K": 1.35, "500 K": 1.44, "600 K": 1.49}}, "dielectric_response": {"method": "Perturbation theory in r²SCAN+rVV10 by our DFT code, on a shifted 2×2×2 mesh, with the ions' part from the harmonic modes at Γ. One soft mode can dominate that part in a cell.", "known_error": "These weren't themselves checked against measurements. In 356 oxide cells both constants were a median 2% above those of a method in VASP, whose static constant erred by about 25% against measured oxides. That one was 1.6 to 1.8 times too high for five of nine films with much La or Zr, and only 0.4 to 0.6 of the four highest measured constants, those of Nb₂O₅, SrTa₂O₆, LaLuO₃ and a bismuth borate.", "electronic_dielectric_constant": 3.22, "static_dielectric_constant": 7.19, "mean_born_charges_e": {"Mg": 2.07, "N": -2.24, "O": -1.92, "Si": 3.26}}, "run_times": ["r²SCAN+rVV10 relaxation, perturbation theory with a field and Allen–Feldman sums in our DFT code (102 atoms): 373 s on 16 vCPUs (AMD EPYC)."]}